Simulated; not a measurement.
{"formula": "CuScW2O8", "space_group": "P-1", "property": "band gap under pressure", "method": {"name": "r²SCAN, from cells of slightly less and more volume with the shape and atoms relaxed, at 0 K", "program": "dft", "known_error": "In our tests of r²SCAN on nine mostly stiff crystals without moments, the gap's dE/d ln V was on average 1.0 eV from the measured one and its dE/dP 7 meV per GPa, though a soft crystal's error per GPa can be many times that."}, "notes": ["The slopes leave out spin–orbit coupling, which can change them.", "The remaining notes are on the crystal's structure and ground state.", "r²SCAN binds monovalent Cu in oxides too weakly against divalent Cu and the metal, by about 0.1 eV for each Cu atom in our test against measurement. So it makes Cu₂O unstable against CuO and Cu, though the real one is stable.", "r²SCAN puts Cu's and Ag's filled d levels too high, so such a compound's gap is typically 0.8 to 1.5 eV too narrow, and can close."], "structure": {"cell": {"a": 4.983, "b": 5.815, "c": 5.874, "alpha": 69.3, "beta": 65.46, "gamma": 89.54}, "sites": [["Cu", "1a", 0, 0, 0], ["Sc", "1e", 0.5, 0.5, 0], ["W", "2i", 0.2581, 0.8197, 0.4863], ["O", "2i", 0.1678, 0.1767, 0.2967], ["O", "2i", 0.2521, 0.6954, 0.251], ["O", "2i", 0.2784, 0.5617, 0.7531], ["O", "2i", 0.343, 0.0324, 0.7026]], "relaxed_in": "r²SCAN", "starting_structure": "a calculated one from the Alexandria database"}, "values": {"gap_slope_with_pressure_meV_per_GPa": -31.6, "gap_slope_with_log_volume_eV": 3.25, "least_direct_gap_slope_with_log_volume_eV": 2.44, "hydrostatic_bulk_modulus_GPa": 103}, "ground_state": {"method": "r²SCAN", "program": "dft", "energy_above_hull_meV_per_atom": 28, "band_gap_eV": 1.1, "band_gap_with_spin_orbit_eV": 1.08, "magnetic_order": "none"}, "notes_on_the_results": {"notes": ["With 2% less and more volume (steps of 0.02 in ln V), and the shape and atoms relaxed, the pressure changes by +2.15 and −1.96 GPa, which is a bulk modulus of 103 GPa. Each 1% of volume changes a by 0.32%, b by 0.56% and c by 0.25%, and the angles too.", "The r²SCAN gap changes by −66 meV when squeezed and by +64 meV when stretched, so dE/d ln V is 3.25 eV and dE/dP is −31.6 meV per GPa.", "The least direct gap changes by −50 meV when squeezed and by +48 meV when stretched, so its dE/d ln V is 2.44 eV and its dE/dP is −23.8 meV per GPa.", "The remaining notes are on the crystal's structure and ground state.", "Another structure of this formula, one from the Materials Project in space group C2/c, lies 26 meV per atom below the crystal."]}, "run_times": {"this_property": ["r²SCAN relaxation in a fixed cell, 9 runs (12 atoms, 336 k-points): from 15 s (2 steps) to 34 s (6 steps) on 16 vCPUs (AMD EPYC), summing to 3.8 min.", "r²SCAN single point with band energies, 3 runs (12 atoms, 64 k-points, bands at 125 k-points): 7 to 8 s each on 16 vCPUs (AMD EPYC), summing to 22 s.", "Together these used 66 vCPU-minutes."]}}